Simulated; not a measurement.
{"formula": "Na4OI2", "space_group": "I4/mmm", "property": "relaxed structure and formation energy", "method": {"name": "r²SCAN", "program": "dft", "known_error": "On oxides and halides in our tests, it missed measured formation enthalpies by 0.07 eV per atom and volumes by 1% on average. Its competing phases and elements may have used any of our builds. Put on one zero, their energies agreed within 0.13 meV per atom in nine of ten, but about one magnetic run in fifty ended in another state."}, "notes": ["A learned potential took the relaxation's first steps, and DFT finished it. No distortion of lower symmetry was looked for, except any that an order of spins or orbitals brings, so the crystal may be unstable against one.", "The values with spin–orbit coupling rest on a further run, with no atom moved. All the others leave it out.", "The hull is built from a list of measured and predicted phases of these elements, in the same method. Most of those were relaxed by a learned potential and then loosely by DFT, which in a few left the potential's cell as it was.", "A label such as Na1 counts that element's sites, in the structure's order.", "The formation energy is relative to bcc Na, O₂ molecules and solid I₂.", "Our list of phases has no other structure of this formula, so none was compared.", "The gap in r²SCAN is typically 20 to 30% too narrow, by our tests."], "structure": {"cell": {"a": 4.642, "c": 15.936}, "sites": [["Na", "4c", 0, 0.5, 0], ["Na", "4e", 0, 0, 0.142], ["O", "2a", 0, 0, 0], ["I", "4e", 0, 0, 0.348]], "relaxed_in": "r²SCAN", "before_relaxation": {"source": "a measured one from the Crystallography Open Database", "space_group": "I4/mmm", "cell": {"a": 4.655, "c": 15.94}, "sites": [["Na", "4c", 0, 0.5, 0], ["Na", "4e", 0, 0, 0.1429], ["O", "2a", 0, 0, 0], ["I", "4e", 0, 0, 0.3467]]}}, "values": {"formation_energy_eV_per_atom": -1.457, "energy_above_hull_meV_per_atom": 0, "cohesive_energy_eV_per_atom": 2.84, "band_gap_eV": 3.01, "gap_is_direct": true, "least_direct_gap_eV": 3.01, "density_g_per_cm3": 3.5, "volume_Å3_per_atom": 24.53, "magnetic_order": "none", "formation_energy_with_spin_orbit_eV_per_atom": -1.449, "band_gap_with_spin_orbit_eV": 2.98, "least_direct_gap_with_spin_orbit_eV": 2.98, "dimensions_of_bonding": 3, "is_polar": false, "nearest_neighbours_Å": {"Na–O": 2.26, "Na–I": 3.28}, "neighbours": {"Na1": "2 O at 2.32 Å (180° apart), 8 Na (4 at 3.24 and 4 at 3.28 Å) and 4 I at 3.36 Å [NaO₂I₄ octahedron]", "Na2": "1 O at 2.26 Å, 4 Na at 3.24 Å and 5 I (1 at 3.28 and 4 at 3.29 Å) [NaOI₅ octahedron]", "O": "6 Na (2 at 2.26 and 4 at 2.32 Å)", "I": "9 Na (1 at 3.28, 4 at 3.29 and 4 at 3.36 Å)"}, "lowest_mixture_of_other_formulas": [{"formula": "Na7O2I3", "space_group": "I4/mmm", "share_of_atoms": 0.857, "formation_energy_eV_per_atom": -1.445, "structure_is_from": "OQMD"}, {"formula": "NaI", "space_group": "Fm-3m", "share_of_atoms": 0.143, "formation_energy_eV_per_atom": -1.484, "structure_is_from": "the Materials Project"}], "energy_above_that_mixture_meV_per_atom": -7}, "measured": ["Measured at an unlisted temperature: a = 4.655 Å and c = 15.940 Å (Sabrowsky et al., Acta Crystallographica C, 1990; COD 9007749). The relaxed volume is 0.6% smaller. In the measured cell, the relaxed fractional coordinates put every atom within 0.03 Å of its measured place.", "Measured: volume 24.67 Å³/atom (diffraction).", "Measured: volume 25.03 Å³/atom (diffraction)."], "notes_on_the_results": {"notes": ["Through its 2 O and 4 I, Na1 shares faces with 8 Na, edges with 2 Na, and corners with 14 Na (Na–O/I–Na 117 to 180°). Through its 1 O and 5 I, Na2 shares faces with 4 Na, edges with 8 Na, and corners with 17 Na (Na–O/I–Na 117 to 180°).", "The relaxed crystal is itself among the listed phases, one from the Materials Project, and the Materials Project or the COD lists a sample in its space group.", "No moments survive from a start with parallel spins.", "The band gap is direct, at Γ."]}, "run_times": {"relaxation_and_ground_state": ["r²SCAN single point, 3 runs (7 atoms): from 5 s (36 k-points) to 8 s (243 k-points) on 4 vCPUs (AMD EPYC), summing to 19 s.", "r²SCAN relaxation (7 atoms, 75 k-points, 5 steps): 7 s on 4 vCPUs (AMD EPYC).", "r²SCAN single point with band energies, 2 runs (7 atoms, 75 k-points): 4 s (bands at 3 k-points) and 9 s (bands at 54 k-points) on 4 vCPUs (AMD EPYC).", "r²SCAN+SOC single point with band energies (7 atoms, 36 k-points, bands at 6 k-points): 8 s on 4 vCPUs (AMD EPYC).", "Together these used 3.1 vCPU-minutes."]}}